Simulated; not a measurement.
{"formula": "LiAgNpO5", "space_group": "C2/c", "property": "refractive index and optical absorption", "method": {"name": "r²SCAN by independent particles, moved to HSE06's gap, without excitons, local fields, phonons or spin–orbit coupling", "program": "dft", "known_error": "We have no test on magnets, and in our tests on 54 other crystals with direct gaps over 1.2 eV, it missed the refractive index measured below the gap by 3% on average."}, "notes": ["Spin–orbit coupling, which is left out, narrows the band gap by an estimated 0.08 eV, and may move the onsets by as much.", "The onsets share the error of HSE06's gap. We have no test on such magnets, and in our tests on 44 magnetic insulators of 3d metals HSE06 missed the measured gap by 0.7 eV on average.", "The remaining notes are on the crystal's structure and ground state.", "r²SCAN can choose the wrong magnetic order, or give one to a crystal that really has none."], "caution": "Some of these results are doubtful; see the notes after them.", "values": {"refractive_index_at_long_wavelengths": 2.56, "electronic_permittivity": 6.63, "refractive_index_at_589_nm": 1.79, "refractive_index_at_589_nm_by_polarisation": {"along c": 1.33, "along b": 1.8, "perpendicular to the bc plane": 2.23}, "birefringence_at_long_wavelengths": 0.639, "birefringence_at_589_nm": 0.901, "abbe_number": null, "onset_of_direct_absorption_at_1_per_μm_eV": 1.49, "onset_above_band_gap_eV": 0.04, "onset_of_direct_absorption_at_10_per_μm_eV": 1.77, "direct_absorption_at_589_nm_per_μm": 12, "efficiency_of_an_ideal_solar_cell_0.5_μm_thick_by_direct_absorption_percent": 31.2}, "structure": {"cell": {"a": 6.416, "b": 9.473, "c": 7.834, "beta": 111.92}, "sites": [["Li", "4e", 0, 0.0504, 0.25], ["Ag", "4e", 0, 0.4279, 0.25], ["Np", "4c", 0.25, 0.25, 0], ["O", "4e", 0, 0.6524, 0.25], ["O", "8f", 0.0195, 0.1804, 0.0639], ["O", "8f", 0.2496, 0.4247, 0.1432]], "relaxed_in": "r²SCAN", "starting_structure": "a calculated one from the Alexandria database"}, "ground_state": {"method": "r²SCAN", "program": "dft", "energy_above_hull_meV_per_atom": 88, "magnetic_order": "antiferromagnetic"}, "notes_on_the_results": {"notes": ["Every transition is moved up by 1.18 eV, which makes the least direct gap 1.46 eV, as in HSE06. That is also its band gap.", "The transition across r²SCAN's least direct gap is forbidden or nearly so: its Kane energy 2|p|²/m is under 0.01 eV. No transition at that point up to 3.0 eV higher has a mean Kane energy of 1 eV.", "Some polarisation reaches 1 per μm at 1.47 eV, and at 1.74 eV all of them do, a spread of 0.27 eV. The first polarisation lies at 3° from c and the last nearly perpendicular to the bc plane, 89° apart.", "Up to 8 eV, the mean ε₂, smoothed by 0.1 eV, has 5 peaks, of which the lowest in energy and the most prominent are 8.4 at 1.9 eV, 5.4 at 2.7 eV, 5.8 at 3.2 eV and 3.8 at 7.1 eV.", "Light of 589 nm lies above the direct gap, so the index there is the real part of a complex one, which we haven't tested and which can change fast with the wavelength. The mean index rises by 0.0271 from 656 to 486 nm, for an Abbe number of 29.0, which doesn't count, since the crystal absorbs at or near those wavelengths.", "The mean indices, the absorption, its onsets and the efficiency are from n and k averaged over the three principal polarisations, whose permittivities are the eigenvalues of the complex tensor. The electronic permittivity is the mean of those eigenvalues in the static limit, and so needn't be the mean index squared. At 589 nm the three polarisations have indices of 1.33, 1.80 and 2.23, and coefficients 4πk/λ of 26, 9.1 and 1.8 per μm. The onsets that are given for single polarisations are for linear ones, which needn't be these. Where the polarisations differ much, a real film or powder can be far from their mean, depending on its grains' size and orientation. Strong transitions at lower photon energies push at least one polarisation's ε₁ near or below zero there. Local fields and those transitions' lifetimes would move and weaken that resonance, so the values at this wavelength are only rough.", "Sunlight (AM1.5G) offers 30.6 mA/cm² above the band gap of 1.46 eV, of which a film 500 nm thick on a mirror, with no reflection at its front, absorbs 29.2. With only the radiative loss of a perfect absorber with that gap, a film's efficiency would be 31.2%. That is as uncertain as the absorption near the edge.", "The shift exceeds the gap that it corrects, so the strength of the absorption near the edge is uncertain. Where that absorption is strong, the index is uncertain too, even at long wavelengths. In a magnet one shift for all transitions is crude, and those within an ion's own shell, which colour many such crystals, are missing. If p, d or f levels of Np form a band edge, spin–orbit coupling mixes them, which can brighten a weak or forbidden transition, though not one that parity forbids, and can shrink the spread between polarisations. r²SCAN misplaces the f levels of Np, so the transitions from or to them are unreliable.", "The remaining notes are on the crystal's structure and ground state.", "The ground state's band edges weren't searched for again with spin–orbit coupling, so its gap with that may be too wide.", "Without a U, the gap in r²SCAN of a compound with moments on an open d shell can be several times too narrow."]}, "run_times": {"this_property": ["HSE06 single point with band energies (32 atoms, 24 k-points, bands at 4 k-points, spin-polarised): 17 min on 16 vCPUs (Intel Xeon).", "r²SCAN single point with independent-particle optics, 2 runs (32 atoms, 90 k-points, spin-polarised): 74 s (1 k-point for the optics, 85 empty bands) and 56 min (143 empty bands, k·p interpolation between the k-points) on 16 vCPUs (Intel Xeon).", "Together these used 20 vCPU-hours."]}}